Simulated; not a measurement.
{"formula": "YbTaH7", "space_group": "P2_1/m", "property": "optical response and colour of a metal", "method": {"name": "r²SCAN", "program": "dft", "known_error": "In our tests on 21 metals, its reflectance near 633 nm missed the measured one by 4 percentage points in the median, but by 19 to 28 in copper, TiN and AuAl₂, and in an earlier test by 38 in VN."}, "notes": ["The spectrum is that of independent particles, without local fields or spin–orbit coupling. The free electrons' damping isn't calculated, but taken as 0.1 eV. The transitions between bands are smeared by 0.1 eV, and their lifetimes, which would smooth peaks and dips, are left out.", "A reflectance is a flat surface's at normal incidence, and the colour is that of its mirror reflection in daylight. They and ε are means over polarisations. The film is free-standing and has that mean ε, and the sunlight is AM1.5G. The sphere is far smaller than the wavelength, and a value for a range is a mean over photon energy. The dip is the lowest clear local minimum from 390 to 750 nm, and its place is only rough.", "Correlation, which makes the electrons of a narrow f band heavier, is left out, so the real plasma energies are probably lower. r²SCAN misplaces the f levels of Yb, so the transitions from or to them are unreliable.", "The remaining notes are on the crystal's structure and ground state.", "r²SCAN binds trivalent Yb too weakly, by about 0.6 eV for each Yb atom beyond its usual error, and divalent YbCl₂ by 0.4, in our tests against measurement."], "caution": "The crystal's structure or ground state is in some doubt; see the notes after the results.", "values": {"unscreened_plasma_energy_of_free_electrons_eV": null, "polarisation_of_plasmon_and_onset": "none, as they are those of the mean ε", "lowest_plasmon_eV": null, "interband_onset_eV": null, "reflectance_percent": {"450 nm": 18, "550 nm": 20, "633 nm": 21, "650 nm": 20}, "permittivity_at_633_nm": {"ε1": 7.0, "ε2": 1.4}, "dip_in_reflectance": {"wavelength_nm": 480, "reflectance_percent": 17}, "interband_ε2": {"0.5 eV": 9.4, "0.75 eV": 13, "1 eV": 5.4, "1.25 eV": 1.4, "1.5 eV": 0.54, "2 eV": 1.8, "3 eV": 1.5, "5 eV": 3.3}, "colour_CIELAB": {"L*": 52, "a*": 2, "b*": 4, "C*": 4}, "sunlight_absorbed_by_an_opaque_piece_percent": 80, "daylight_through_a_10_nm_film_percent": 74, "width_of_hyperbolic_range_eV": 0.0, "absorption_of_a_small_sphere_in_water_um2_per_um3": {"400 to 700 nm": 5.2, "700 to 1350 nm": 6.0}, "mean_interband_ε2_from_800_to_2500_nm": 6.0}, "structure": {"cell": {"a": 5.292, "b": 5.397, "c": 6.07, "beta": 111.01}, "sites": [["Yb", "2e", 0.0966, 0.25, 0.3006], ["Ta", "2e", 0.3691, 0.25, 0.8834], ["H", "2e", 0.0385, 0.25, 0.9059], ["H", "2e", 0.4631, 0.25, 0.2034], ["H", "2e", 0.5018, 0.25, 0.636], ["H", "4f", 0.1492, 0.0608, 0.6429], ["H", "4f", 0.299, 0.5537, 0.9929]], "relaxed_in": "r²SCAN", "starting_structure": "a guess, made by putting other elements into another crystal's structure, and relaxing or resizing it with learned potentials"}, "ground_state": {"method": "r²SCAN", "program": "dft", "energy_above_hull_meV_per_atom": 0, "magnetic_order": "none"}, "notes_on_the_results": {"notes": ["In this method it is a semimetal, whose few free carriers depend on how the Fermi level is smeared. Their plasma energy comes out about 0.4 eV (0.5 at 39° from c, 0.3 at 18° from a and 0.3 along b), which is too rough to count as a value, and the plasmon gets none either.", "Up to 8 eV, the mean ε₂ of the transitions between bands has local peaks of 13 at 0.7 eV, 2.6 at 2.3 eV, 4.7 at 3.4 eV and 7.6 at 6.8 eV. It is already over 1 at 0.3 eV, the lowest energy that is looked at, so no onset is given. But it falls under 1 higher up. Counting only energies below 5 eV, it stays there longest from 1.34 eV, and that stretch ends at 1.92 eV.", "At 633 nm, depending on the polarisation, the reflectance runs from 18 to 22%, a contrast of 4 points.", "Between 0.5 and 5 eV, a small sphere of it in water absorbs with its most prominent peak at 1.05 eV, where its cross-section for each volume is 16 μm² per μm³ and ε is −1.2 + 4.1i for the polarisation that absorbs most. The sphere's plasmon needs ε₁ near −3.5 and a small ε₂.", "From 7.50 eV to 8 eV, the highest that is looked at, ε₁ is negative for one polarisation and positive for another, and that is the widest of several such stretches. But to count as hyperbolic it has to be larger in size than ε₂ in both, and no such range is 0.05 eV wide. Within that stretch it comes nearest at 7.99 eV, where ε is −0.59 + 4.9i at 8° from c and 2.4 + 4.1i nearly perpendicular to the bc plane.", "The remaining notes are on the crystal's structure and ground state.", "r²SCAN puts ytterbium's filled 4f states too high, which often closes a gap. In that functional the crystal's electrons nearly fill whole bands, so the real one may well be a semiconductor.", "Spin–orbit coupling takes the ground state's density of states at the Fermi level from 0.18 to 0.53 per eV per atom. So large a change may come from a sharp peak, and is then unreliable."]}, "run_times": {"this_property": ["r²SCAN single point with independent-particle optics (18 atoms, 350 k-points, 122 bands, k·p interpolation between the k-points): 63 s on 16 vCPUs (Intel Xeon)."]}}